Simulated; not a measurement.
{"reaction": "TiCp2Cl2 + H2 → TiCpHCl2 + CpH", "what": "Exchange of Cp in dichlorobis(cyclopentadienyl)titanium with H2, in the gas", "ligands": {"Cp": "cyclopentadienyl"}, "about": "Each species is calculated as one uncharged molecule in vacuum, in its lowest form found, whatever its form in a real solid, liquid or vapour. Molecules are chosen to fill series, and some have never been made.", "series": ["Exchange of Cp in TiCp2Cl2 with a co-reactant, in the gas"], "method": {"program": "The DFT code, in Gaussian basis sets, with all electrons and scalar relativity (X2C).", "structures": "Shapes, conformers and spins were searched with the learned potential OrbMol-v2. The lowest few of each spin were then relaxed in PBE0-D3(BJ), which also gave the harmonic vibrations. That used x2c-TZVPPall on C and H, and the energies' basis on other atoms.", "energies": "Single points on those structures, each with a search for lower electronic states, in x2c-TZVPPall (quadruple zeta from K on) with added diffuse functions, and with no counterpoise correction. Open shells are unrestricted, and so is a singlet where that lowers it. Each species has the spin that is lowest in ωB97M-V, which is the main method. ωB97M(2) is a double hybrid.", "CCSD(T)": "On restricted Hartree–Fock orbitals, in x2c-TZVPPall, plus MP2's change on going to x2c-QZVPPall with added diffuse functions. Hf to Hg instead have cc-pwCVTZ-PP and cc-pwCVQZ-PP, with core potentials. The valence is correlated, with any shells just under it, and the rest is frozen. It isn't extrapolated to a complete basis.", "thermal_terms": "An ideal gas at 1 bar, of rigid rotors with PBE0-D3(BJ)'s unscaled harmonic vibrations. The entropy of modes under about 100 cm⁻¹ is damped by Grimme's formula. Only one conformer counts, so entropies and free energies of floppy molecules are rough. All the methods share these terms, and the spin–orbit shift.", "charges_and_bond_orders": "Intrinsic charges and spin populations come from the DFT code's own form of intrinsic atomic orbitals, and bond orders are Wiberg–Mayer indices in similar orbitals.", "spin_orbit_coupling": "Only degenerate radicals' first-order lowering is counted, from their PBE0 orbitals, or for a free atom from the DFT code's built-in PBE atom."}, "check_against_measurements": "This reaction counts as unchecked, as the check had too few cases like it. On 30 measured exchange enthalpies (nearly all the mean, per ligand, of replacing all of a centre's halides, methyls or hydrides with HF or water), ωB97M-V is off by a mean of 5 kJ/mol (11%), and passes the marks that were set beforehand.", "check_of_the_search": "Of 139 random reactions that were searched again, with 2.5 times the effort and other random starts, 0 of 263 species and 2 of 32 saddles came out over 4 kJ/mol lower. The largest fall in a barrier was 41 kJ/mol (13%). The reaction enthalpies moved by a mean of 0.1 kJ/mol (0.04%). That leaves out 1 whose repeat hadn't ended.", "products_less_reactants": {"enthalpy_at_298_K_kJ_per_mol": {"ωB97M-V": 104.1, "PBE0-D3(BJ)": 109.4, "r²SCAN-D4": 116.5, "ωB97M(2)": 135.9, "CCSD(T)": 125.5}, "agreement": "The 5 values agree on its sign. They span 32 kJ/mol, or 31% of ωB97M-V's.", "its_parts_kJ_per_mol": {"ωB97M-V electronic energy": 99.6, "spin–orbit shift": 0.0, "PBE0-D3(BJ) zero-point energy": 9.7, "heating to 298 K": -5.2}, "PBE0-D3(BJ)_entropy_at_298_K_J_per_mol_K": 77, "ωB97M-V_Gibbs_energy_at_1_bar_kJ_per_mol": {"298 K": 81, "500 K": 66, "700 K": 53}, "D3(BJ)_dispersion's_part_of_PBE0's_value_kJ_per_mol": 25.1}, "barrier": {"path": "One step, in the reactant's spin, in which one molecule of the co-reactant binds to the centre, and passes a hydrogen to the leaving ligand's donor atom. No other mechanism was searched, and one may be faster.", "search": "It's the lowest found in 24 tries with the learned potential OrbMol-v2, refined in PBE0-D3(BJ). Only the potential's own saddle, which lies close by, was followed downhill to both sides.", "check_against_measurements": "This kind of step is unchecked, as the check had no such case. A check on 9 measured activation energies (of β-hydride elimination from alkyls of B, Al and Ga, and of the decay of SiH4, Si2H6 and GeH4) missed its marks, as only 5 gave a saddle in PBE0. With ωB97M-V added for such saddles, 9 of the same cases give one, and ωB97M-V is off by a mean of 10 kJ/mol (6.3%), and most on Si2H6, whose saddle lies under its products. Its changes between like molecules are 83% off, and too few are clear for a verdict.", "from_the_separate_reactants_to_the_saddle_without_tunnelling": {"enthalpy_at_298_K_kJ_per_mol": {"ωB97M-V": 192.1, "PBE0-D3(BJ)": 168.8, "r²SCAN-D4": 167.0, "ωB97M(2)": 202.8, "CCSD(T)": 198.0}, "agreement": "The 5 values agree on its sign. They span 36 kJ/mol, or 19% of ωB97M-V's.", "its_parts_kJ_per_mol": {"ωB97M-V electronic energy": 193.0, "spin–orbit shift": 0.0, "PBE0-D3(BJ) zero-point energy": 5.3, "heating to 298 K": -6.2}, "PBE0-D3(BJ)_entropy_at_298_K_J_per_mol_K": -103, "ωB97M-V_Gibbs_energy_at_1_bar_kJ_per_mol": {"298 K": 223, "500 K": 246, "700 K": 269}, "D3(BJ)_dispersion's_part_of_PBE0's_value_kJ_per_mol": -3.4}, "saddle_in_PBE0-D3(BJ)": {"imaginary_wavenumber_cm⁻¹": 920, "breaking": [{"bond": "H–H", "length_Å": 1.123, "order": 0.27}, {"bond": "Ti–C", "length_Å": 2.736, "order": 0.16}], "forming": [{"bond": "C–H", "length_Å": 1.339, "order": 0.46}, {"bond": "Ti–H", "length_Å": 1.734, "order": 0.53}], "moving_hydrogen's_intrinsic_charge_e": 0.18, "centre's_intrinsic_charge_e": 1.14, "atoms_Å": "Ti 0.000 0.000 0.000; C -0.305 -1.206 -1.984; C -1.003 0.012 -2.100; C -2.038 0.014 -1.142; C -1.971 -1.193 -0.419; C -0.896 -1.948 -0.945; H 0.567 -1.490 -2.550; H -0.752 0.826 -2.761; H -2.716 0.829 -0.949; H -2.620 -1.487 0.388; H -0.570 -2.914 -0.597; C 1.184 -0.478 2.420; C 0.410 -0.696 3.623; C -0.315 -1.851 3.464; C 0.044 -2.444 2.229; C 1.013 -1.675 1.608; H 2.017 0.204 2.333; H 0.309 0.026 4.420; H -1.064 -2.227 4.145; H -0.363 -3.370 1.846; H 1.651 -1.966 0.789; Cl 2.193 0.116 -0.666; Cl -0.319 2.210 0.229; H -0.936 -0.049 1.459; H 0.042 0.079 1.997"}}, "rates": {"method": "Transition-state theory for this one path, with no tunnelling or recrossing, for a free precursor molecule in 100 Pa of the co-reactant. It's capped where the step or its reverse would outrun the collisions of hard spheres 5 Å across. It's the forward rate alone, in the high-pressure limit, so a small molecule at a reactor's pressure can be far slower, and a surface far faster. The rates aren't checked against measurements, and an error of 10 kJ/mol changes one 8-fold at 300 °C. The methods share their entropies, whose error can be tenfold too, and isn't in the spread.", "200 °C": {"log10_of_the_rate_per_s": {"ωB97M-V": -16.8, "PBE0-D3(BJ)": -14.2, "r²SCAN-D4": -14.0, "ωB97M(2)": -17.9, "CCSD(T)": -17.4}, "spread_across_methods_in_powers_of_ten": 3.9, "in_ωB97M-V": {"set_by": "the saddle", "ΔH_kJ_per_mol": 190, "log10_of_the_prefactor_of_exp(−ΔH/RT)_per_s": 4.2}}, "300 °C": {"log10_of_the_rate_per_s": {"ωB97M-V": -13.1, "PBE0-D3(BJ)": -11.0, "r²SCAN-D4": -10.8, "ωB97M(2)": -14.1, "CCSD(T)": -13.6}, "spread_across_methods_in_powers_of_ten": 3.3, "in_ωB97M-V": {"set_by": "the saddle", "ΔH_kJ_per_mol": 189, "log10_of_the_prefactor_of_exp(−ΔH/RT)_per_s": 4.1}}, "400 °C": {"log10_of_the_rate_per_s": {"ωB97M-V": -10.5, "PBE0-D3(BJ)": -8.7, "r²SCAN-D4": -8.6, "ωB97M(2)": -11.3, "CCSD(T)": -11.0}, "spread_across_methods_in_powers_of_ten": 2.8, "in_ωB97M-V": {"set_by": "the saddle", "ΔH_kJ_per_mol": 188, "log10_of_the_prefactor_of_exp(−ΔH/RT)_per_s": 4.1}}}, "species": [{"species": "TiCp2Cl2", "name": "dichlorobis(cyclopentadienyl)titanium", "formula": "C10H10Cl2Ti", "spin": "singlet", "starts_relaxed": {"by the learned potential": 32, "by DFT, until clearly higher": 1}, "in_PBE0-D3(BJ)": {"bonds_to_the_centre": [{"ligand": "Cp", "count": 2, "binds": "by 5 of its 5 possible donor atoms", "distances_Å": {"Ti–C": [2.354, 2.368, 2.379, 2.396, 2.403]}, "sum_of_those_bonds'_orders": 1.38, "ligand's_intrinsic_charge_e": -0.15}, {"ligand": "Cl", "count": 2, "distances_Å": {"Ti–Cl": 2.319}, "bond_order": 0.79, "relaxed_force_constant_N_per_m": 143, "ligand's_intrinsic_charge_e": -0.45}], "angles_degrees": {"Cl–Ti–Cl": [97], "Cl–Ti–Cp": [105, 107], "Cp–Ti–Cp": [131]}, "centre's_charge_e": {"intrinsic": 1.2, "Bader": 1.88}, "dipole_moment_D": 4.92, "highest_filled_level_eV": -6.71, "orbital_gap_eV": 4.3, "zero_point_energy_kJ_per_mol": 457.0, "entropy_at_298_K_J_per_mol_K": 453, "strongest_harmonic_infrared_bands_[cm⁻¹,km/mol]": [[248, 27], [384, 36], [408, 32], [422, 32], [844, 282]], "atoms_Å": "Ti 0.000 0.000 0.000; C -0.469 -0.637 -2.269; C -1.207 0.523 -2.002; C -2.151 0.219 -0.993; C -1.984 -1.125 -0.635; C -0.917 -1.653 -1.403; H 0.352 -0.717 -2.960; H -1.046 1.493 -2.441; H -2.842 0.915 -0.547; H -2.556 -1.659 0.106; H -0.532 -2.659 -1.358; C 1.423 -0.187 1.918; C 0.164 0.208 2.388; C -0.761 -0.807 2.076; C -0.048 -1.864 1.458; C 1.293 -1.474 1.348; H 2.321 0.408 1.931; H -0.072 1.157 2.837; H -1.816 -0.789 2.298; H -0.467 -2.797 1.118; H 2.081 -2.033 0.870; Cl 2.060 0.220 -1.041; Cl -0.360 2.263 0.356"}}, {"species": "H2", "name": "hydrogen", "formula": "H2", "smiles": "[H][H]", "spin": "singlet"}, {"species": "TiCpHCl2", "name": "dichloro(cyclopentadienyl)hydridotitanium", "formula": "C5H6Cl2Ti", "spin": "singlet", "starts_relaxed": {"by the learned potential": 24, "by DFT, until clearly higher": 2}, "in_PBE0-D3(BJ)": {"bonds_to_the_centre": [{"ligand": "Cp", "count": 1, "binds": "by 5 of its 5 possible donor atoms", "distances_Å": {"Ti–C": [2.327, 2.328, 2.332, 2.332, 2.334]}, "sum_of_those_bonds'_orders": 1.33, "ligand's_intrinsic_charge_e": -0.17}, {"ligand": "H", "count": 1, "distances_Å": {"Ti–H": 1.663}, "bond_order": 0.83, "relaxed_force_constant_N_per_m": 185, "ligand's_intrinsic_charge_e": -0.2}, {"ligand": "Cl", "count": 2, "distances_Å": {"Ti–Cl": 2.206}, "bond_order": 0.97, "relaxed_force_constant_N_per_m": 224, "ligand's_intrinsic_charge_e": -0.38}], "angles_degrees": {"Cl–Ti–Cl": [111], "Cl–Ti–Cp": [120], "Cl–Ti–H": [100], "Cp–Ti–H": [100]}, "centre's_charge_e": {"intrinsic": 1.13, "Bader": 1.89}, "dipole_moment_D": 3.84, "highest_filled_level_eV": -7.82, "orbital_gap_eV": 5.19, "zero_point_energy_kJ_per_mol": 249.3, "entropy_at_298_K_J_per_mol_K": 388, "strongest_harmonic_infrared_bands_[cm⁻¹,km/mol]": [[443, 58], [456, 68], [534, 74], [854, 148], [1805, 115]], "atoms_Å": "Ti 0.000 0.000 0.000; C -1.010 1.166 1.751; C -0.495 2.113 0.845; C 0.909 1.977 0.824; C 1.261 0.948 1.718; C 0.074 0.436 2.290; H -2.055 0.985 1.947; H -1.078 2.787 0.237; H 1.592 2.530 0.197; H 2.258 0.571 1.884; H 0.009 -0.352 3.021; H -0.123 -1.407 0.877; Cl -1.856 -0.116 -1.188; Cl 1.764 -0.463 -1.243"}}, {"species": "CpH", "name": "cyclopentadiene", "formula": "C5H6", "smiles": "C1=CCC=C1", "spin": "singlet"}], "run_times": ["search over shapes, conformers and spins, with the learned potential OrbMol-v2, 4 runs (2 to 23 atoms): 10 to 117 s each on 4 vCPUs (AMD EPYC, Intel Xeon).", "PBE0-D3(BJ) relaxations and vibrations, in the DFT code (23 atoms): 226 s on 16 vCPUs (AMD EPYC).", "single points in four functionals, with PBE0's charges and bond orders, in the DFT code, 2 runs (23 to 25 atoms): 112 to 121 s each on 16 vCPUs (AMD EPYC).", "PBE0-D3(BJ) relaxations and vibrations, in the DFT code, 2 runs (2 to 11 atoms): 3 to 23 s each on 4 vCPUs (AMD EPYC).", "single points in four functionals, with PBE0's charges and bond orders, in the DFT code, 2 runs (2 to 11 atoms): 10 to 40 s each on 4 vCPUs (AMD EPYC).", "PBE0-D3(BJ) relaxations and vibrations, in the DFT code (14 atoms): 156 s on 8 vCPUs (AMD EPYC).", "single points in four functionals, with PBE0's charges and bond orders, in the DFT code (14 atoms): 126 s on 8 vCPUs (AMD EPYC).", "CCSD(T) in a triple-zeta basis, and MP2 in a quadruple-zeta one, in the DFT code, 2 runs (23 to 25 atoms): 41 to 62 s each on one H200.", "CCSD(T) in a triple-zeta basis, and MP2 in a quadruple-zeta one, in the DFT code (2 atoms): 3 s on 4 vCPUs (AMD EPYC).", "CCSD(T) in a triple-zeta basis, and MP2 in a quadruple-zeta one, in the DFT code (14 atoms): 185 s on 16 vCPUs (AMD EPYC).", "CCSD(T) in a triple-zeta basis, and MP2 in a quadruple-zeta one, in the DFT code (11 atoms): 24 s on 8 vCPUs (AMD EPYC).", "search for the saddle point, with the learned potential OrbMol-v2 (25 atoms): 495 s on 4 vCPUs (AMD EPYC).", "PBE0-D3(BJ) saddle search and vibrations, in the DFT code (25 atoms): 130 s on 16 vCPUs (AMD EPYC)."]}